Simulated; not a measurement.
{"material": "amorphous Y₀.₉Ti₀.₁O₁.₅₅ on 4H-SiC", "family": "amorphous insulators on GaN and silicon carbide", "design": {"channel": "4H-SiC", "host": "Y", "guest": "Ti", "share": 0.1, "nitrogen": 0}, "what": "one cell of amorphous Y₀.₉Ti₀.₁O₁.₅₅", "formula": "Ti4Y36O62", "method": "Quenched from the melt with the learned potential PET-MAD, which also gave the vibrations, and relaxed with its cell in r²SCAN (our DFT code). The gap with vibrations is from one snapshot, so its difference from the gap at rest is noisy. A gap is at Γ. It passes over one filled level for every 20 anions, and up to as many empty ones that are spread over fewer than ten atoms. The optical permittivity is from r²SCAN in VASP.", "check_against_measurements": {"summary": "Barriers for holes were compared with 18 photoemission values from three groups, mostly of simple oxides on GaN. A change of insulator within one group's values was 0.63 eV off, against 1.03 eV for predicting no change, but among the metal oxides alone it was hardly better than predicting no change. Barriers for electrons failed the same check (1.6 eV off, no better than no change), and oxynitrides, the interface's own dipole and the other properties are unchecked.", "properties": {"barrier for holes": {"bar": "missed, with an error in a change of 0.63 eV, where 0.5 was allowed and predicting no change gives 1.03", "least_change_taken_as_resolved": "0.65 eV"}}, "failed": {"barrier for electrons": "an error in a change of 1.63 eV, against a bar of 0.50 and 1.60 for predicting no change"}}, "known_limit": "Against 12 measured cases on GaN and SiC, ten of this method's conduction edges were within about 0.8 eV, as often high as low. MgO's was about 3 eV too low, and that of an oxide of Al and Ti 1.5 eV too high. So a change in the barrier for electrons between insulators was no better than predicting none.", "caveats": ["By our own rule, a cell is partly crystallised if its cations' strongest Bragg peak is over half a perfect crystal's. Glassy ones have 0.15 to 0.4 of it, and some lie between.", "The hybrid's gaps of these glasses can miss those of real films by about 2 eV either way. Silica's is 9.9 eV against a measured 8.9 (Afanas'ev and Stesmans, 2000), and MgO's barriers on GaN are 2.3 eV for holes and 0.1 for electrons, against a measured 1.2 and 2.8 (Supardan and colleagues, 2019)."], "quench_ps": 13.8, "partly_crystallised": false, "density_g_cm3": 4.865, "optical_permittivity_zz": 3.888, "gap_ev": {"r2scan": 4.027, "hse06": 5.154, "dielectric_dependent_pbe0": 6.157, "dielectric_dependent_pbe0_with_vibrations": 5.603}, "cations": {"Ti": {"anions_around": 5.25, "median_bond_angstrom": 1.912}, "Y": {"anions_around": 6.333, "median_bond_angstrom": 2.304}}, "largest_force_left_ev_angstrom": 0.03, "structure_from_learned_potential": {"lattice_angstrom": [[11.506, 0.0, 0.0], [0.0, 11.506, 0.0], [0.0, 0.0, 11.506]], "sites_fractional": [["Y", 0.1498, 0.2872, 0.4697], ["O", 0.2634, 0.3373, 0.8727], ["Y", 0.4154, 0.7679, 0.6068], ["O", 0.7556, 0.9053, 0.5475], ["Y", 0.8293, 0.2766, 0.8865], ["O", 0.4585, 0.7137, 0.1549], ["O", 0.8072, 0.5561, 0.2297], ["O", 0.1887, 0.6585, 0.2705], ["O", 0.8699, 0.322, 0.6791], ["Y", 0.1613, 0.9545, 0.5841], ["Ti", 0.6207, 0.7919, 0.8446], ["Y", 0.3665, 0.232, 0.1133], ["O", 0.3298, 0.8833, 0.9793], ["O", 0.806, 0.3808, 0.0504], ["Y", 0.6399, 0.9013, 0.3971], ["O", 0.2843, 0.8657, 0.7141], ["O", 0.2443, 0.1219, 0.5113], ["Y", 0.6561, 0.4148, 0.1806], ["Y", 0.7002, 0.0059, 0.693], ["O", 0.7789, 0.143, 0.5533], ["O", 0.7837, 0.3613, 0.3423], ["O", 0.1158, 0.0614, 0.9195], ["Y", 0.6502, 0.6901, 0.2013], ["Y", 0.1633, 0.2019, 0.793], ["Y", 0.4777, 0.4535, 0.4801], ["O", 0.9442, 0.2159, 0.2214], ["Y", 0.165, 0.9247, 0.0461], ["Y", 0.9414, 0.4069, 0.212], ["O", 0.5801, 0.5378, 0.3275], ["O", 0.9014, 0.5886, 0.5478], ["O", 0.0179, 0.2862, 0.9049], ["O", 0.2545, 0.7743, 0.4767], ["O", 0.8815, 0.0684, 0.0042], ["O", 0.4784, 0.0408, 0.4317], ["Y", 0.0434, 0.1761, 0.0691], ["Ti", 0.1456, 0.8288, 0.3144], ["O", 0.4958, 0.6957, 0.8482], ["Ti", 0.9172, 0.1767, 0.6294], ["Y", 0.9842, 0.4785, 0.6775], ["Y", 0.7574, 0.5411, 0.422], ["Y", 0.1056, 0.4588, 0.9621], ["O", 0.3154, 0.5243, 0.4114], ["Y", 0.9414, 0.7009, 0.2091], ["O", 0.6331, 0.8842, 0.1995], ["O", 0.6504, 0.4749, 0.5727], ["Y", 0.2327, 0.4491, 0.246], ["Y", 0.3743, 0.699, 0.3247], ["Y", 0.1538, 0.739, 0.7928], ["Y", 0.8927, 0.7781, 0.5317], ["O", 0.5502, 0.8778, 0.7196], ["O", 0.5384, 0.273, 0.2084], ["O", 0.2771, 0.2701, 0.3155], ["O", 0.2915, 0.8768, 0.2467], ["O", 0.1473, 0.5925, 0.6588], ["O", 0.9508, 0.5181, 0.8532], ["O", 0.2057, 0.0992, 0.142], ["O", 0.4353, 0.5842, 0.6325], ["O", 0.363, 0.437, 0.1115], ["O", 0.546, 0.2632, 0.4552], ["O", 0.7189, 0.6604, 0.8279], ["O", 0.0556, 0.828, 0.9212], ["O", 0.6234, 0.5589, 0.0569], ["Y", 0.42, 0.1573, 0.5749], ["Y", 0.7531, 0.9332, 0.0427], ["O", 0.2375, 0.5913, 0.8926], ["Y", 0.6731, 0.2912, 0.6208], ["O", 0.3325, 0.1217, 0.7455], ["O", 0.9929, 0.563, 0.09], ["Y", 0.4098, 0.9782, 0.8417], ["Y", 0.8175, 0.5773, 0.9826], ["O", 0.4555, 0.4611, 0.8577], ["O", 0.0183, 0.7437, 0.3928], ["O", 0.6598, 0.3489, 0.8041], ["O", 0.6835, 0.085, 0.3154], ["O", 0.0241, 0.8411, 0.6649], ["O", 0.045, 0.0842, 0.6816], ["O", 0.5677, 0.1433, 0.7023], ["O", 0.5048, 0.7764, 0.4401], ["O", 0.8376, 0.1172, 0.7691], ["O", 0.1376, 0.3518, 0.6504], ["Y", 0.4221, 0.583, 0.0006], ["Y", 0.9622, 0.9723, 0.8357], ["O", 0.7684, 0.8967, 0.8436], ["O", 0.1226, 0.9622, 0.3964], ["O", 0.0528, 0.856, 0.1884], ["O", 0.8051, 0.7531, 0.0823], ["Y", 0.2751, 0.0659, 0.3224], ["O", 0.4432, 0.1392, 0.9648], ["Y", 0.2953, 0.4743, 0.7338], ["Y", 0.1392, 0.6092, 0.4643], ["Y", 0.5901, 0.5355, 0.7548], ["Ti", 0.5451, 0.1566, 0.3238], ["O", 0.5751, 0.897, 0.9637], ["O", 0.7639, 0.7382, 0.3702], ["O", 0.4375, 0.0795, 0.2168], ["O", 0.4191, 0.3422, 0.6397], ["Y", 0.4544, 0.9072, 0.123], ["O", 0.0742, 0.4436, 0.3713], ["O", 0.113, 0.3576, 0.1223], ["Y", 0.4631, 0.2702, 0.8302], ["Y", 0.8381, 0.1846, 0.3642], ["O", 0.9856, 0.2036, 0.485]]}, "structure_after_r2scan": {"lattice_angstrom": [[11.424, 0.158, -0.185], [0.158, 11.442, 0.244], [-0.185, 0.244, 11.458]], "sites_fractional": [["Y", 0.1483, 0.2841, 0.4788], ["O", 0.2788, 0.3104, 0.9047], ["Y", 0.4048, 0.7652, 0.603], ["O", 0.7543, 0.9152, 0.5315], ["Y", 0.8279, 0.2594, 0.8974], ["O", 0.4603, 0.7247, 0.1543], ["O", 0.824, 0.5616, 0.2352], ["O", 0.1655, 0.6695, 0.2646], ["O", 0.87, 0.3259, 0.6852], ["Y", 0.151, 0.9513, 0.5846], ["Ti", 0.6276, 0.785, 0.8369], ["Y", 0.3526, 0.2348, 0.096], ["O", 0.3324, 0.8784, 0.9788], ["O", 0.8143, 0.3846, 0.0488], ["Y", 0.6256, 0.9026, 0.3912], ["O", 0.28, 0.8631, 0.7111], ["O", 0.2416, 0.1136, 0.5182], ["Y", 0.6599, 0.4125, 0.1796], ["Y", 0.7018, 0.0024, 0.6831], ["O", 0.7777, 0.1492, 0.5531], ["O", 0.7865, 0.3527, 0.3343], ["O", 0.1058, 0.058, 0.9265], ["Y", 0.6555, 0.6905, 0.2007], ["Y", 0.1674, 0.1966, 0.8036], ["Y", 0.4822, 0.4621, 0.4763], ["O", 0.949, 0.2062, 0.2271], ["Y", 0.1692, 0.9182, 0.0519], ["Y", 0.9463, 0.3995, 0.2144], ["O", 0.5898, 0.5298, 0.322], ["O", 0.9183, 0.5806, 0.5446], ["O", 0.0203, 0.2991, 0.9026], ["O", 0.2348, 0.786, 0.472], ["O", 0.8654, 0.0843, 0.0], ["O", 0.4718, 0.0495, 0.4335], ["Y", 0.0423, 0.1735, 0.0745], ["Ti", 0.126, 0.8502, 0.321], ["O", 0.4997, 0.6924, 0.8394], ["Ti", 0.9159, 0.1819, 0.6345], ["Y", 0.9947, 0.4724, 0.689], ["Y", 0.7669, 0.5313, 0.4229], ["Y", 0.1335, 0.4534, 0.9749], ["O", 0.3155, 0.5384, 0.4063], ["Y", 0.9662, 0.6954, 0.1979], ["O", 0.6416, 0.8893, 0.1934], ["O", 0.6548, 0.476, 0.5757], ["Y", 0.2327, 0.4487, 0.2542], ["Y", 0.3579, 0.7134, 0.3107], ["Y", 0.1244, 0.7148, 0.7986], ["Y", 0.8796, 0.7726, 0.5303], ["O", 0.5533, 0.8717, 0.7074], ["O", 0.5247, 0.2859, 0.197], ["O", 0.2846, 0.272, 0.334], ["O", 0.274, 0.886, 0.2439], ["O", 0.1552, 0.5878, 0.6518], ["O", 0.9932, 0.5633, 0.847], ["O", 0.2126, 0.1022, 0.1376], ["O", 0.4352, 0.5806, 0.6324], ["O", 0.3276, 0.4599, 0.0981], ["O", 0.544, 0.2711, 0.4549], ["O", 0.7256, 0.65, 0.82], ["O", 0.0564, 0.8221, 0.9319], ["O", 0.6277, 0.5634, 0.0566], ["Y", 0.4176, 0.163, 0.575], ["Y", 0.7569, 0.9296, 0.0361], ["O", 0.2501, 0.587, 0.8846], ["Y", 0.6698, 0.2894, 0.6256], ["O", 0.3374, 0.1232, 0.7506], ["O", 0.0068, 0.551, 0.0891], ["Y", 0.4085, 0.9602, 0.8316], ["Y", 0.8317, 0.5777, 0.9804], ["O", 0.4595, 0.4519, 0.8671], ["O", 0.0035, 0.757, 0.3916], ["O", 0.6606, 0.3349, 0.8114], ["O", 0.6732, 0.0926, 0.3153], ["O", 0.0098, 0.8418, 0.6688], ["O", 0.0473, 0.0849, 0.6881], ["O", 0.5682, 0.1364, 0.7035], ["O", 0.4849, 0.7832, 0.4339], ["O", 0.8354, 0.1132, 0.7658], ["O", 0.15, 0.3469, 0.6606], ["Y", 0.4242, 0.5934, 0.9973], ["Y", 0.9636, 0.9661, 0.8318], ["O", 0.7722, 0.8906, 0.8389], ["O", 0.1056, 0.9842, 0.3922], ["O", 0.0345, 0.8771, 0.1861], ["O", 0.8122, 0.7474, 0.0751], ["Y", 0.2795, 0.0689, 0.3271], ["O", 0.4527, 0.1139, 0.9751], ["Y", 0.3052, 0.4729, 0.7336], ["Y", 0.1291, 0.6129, 0.4612], ["Y", 0.5903, 0.5271, 0.7594], ["Ti", 0.5367, 0.1705, 0.3217], ["O", 0.5795, 0.8856, 0.9551], ["O", 0.7408, 0.7272, 0.3885], ["O", 0.4357, 0.0857, 0.218], ["O", 0.4308, 0.343, 0.6459], ["Y", 0.4626, 0.929, 0.1099], ["O", 0.0752, 0.4438, 0.3715], ["O", 0.1207, 0.3413, 0.1325], ["Y", 0.4723, 0.2543, 0.8376], ["Y", 0.8391, 0.1715, 0.365], ["O", 0.9817, 0.2127, 0.4901]]}, "run_times": ["r²SCAN and HSE06 on the channel's crystal in our DFT code (8 atoms): 8 s on 16 vCPUs (Intel Xeon).", "melt, quench and vibrations of the glass with PET-MAD, 6 runs (102 atoms): 833 to 969 s each on 4 vCPUs (Intel Xeon).", "r²SCAN relaxation of the glass in our DFT code, 6 runs (102 atoms): 126 to 508 s each on 16 vCPUs (AMD EPYC, Intel Xeon).", "levels of the glass in our DFT code, once with HSE06 and twice with dielectric-dependent PBE0, 6 runs (102 atoms): 222 to 388 s each on 16 vCPUs (AMD EPYC, Intel Xeon).", "melt and quench of the insulator on the channel with PET-MAD, 10 runs (272 atoms): 815 to 1,704 s each on 16 vCPUs (AMD EPYC, Intel Xeon).", "r²SCAN relaxation of the stack in our DFT code, 10 runs (368 atoms): 173 to 421 s each on 16 vCPUs (AMD EPYC, Intel Xeon)."]}